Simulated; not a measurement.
{"formula": "La8PtAg2", "space_group": "C2/m", "property": "orbital make-up of the electronic states", "method": {"name": "r²SCAN, with Löwdin's projections of the states", "program": "our DFT code", "known_error": "In our tests on 61 crystals, our DFT code and VASP agreed within 0.05 eV on a centre and 1 point on a share nine times in ten, but another choice of orbitals often changes a share by 10 to 60% of itself, and typically moves a centre by 0.1 eV, or by 0.3 for an early metal's d and 0.7 for a metal's p."}, "notes": ["Our DFT code projects the states on free atoms' orbitals, made orthogonal by Löwdin's method, and our own script averages over energy, so counts and shares are approximate.", "A shell's centre is the mean energy of the middle 80% of its filled states, over all its element's atoms, and its marks are the means around their 10% and 90% points. Its count includes its share of the bonds, so a formally empty shell has one too.", "Energies are from the Fermi level, and states are counted down to −12 eV, or −17 for La 5d. A shell may have gaps between its marks, so its centre is a mean and needn't be a level. Weight in a distant band can pull a mark far out, and the centre too.", "Densities of states are of both spins, and are converged to about 5%, except beside narrow peaks and in dips. Those at the Fermi level are averaged over about 0.1 eV, so beside a steep edge they take in its tail.", "The rest of the states lies in shells that aren't named, such as most elements' outer s, or in no orbital, as between the atoms. Most metals' empty p shells aren't projected on, so their neighbours' counts and shares take in part of that weight.", "The d shell of La is wide enough to take in part of the neighbours' states, so its weight in the filled states and at the Fermi level can be too high.", "The f shell of La is empty in the free atom, so its count is mixed in from other states, and its weight in the filled states and at the Fermi level depends much on the projection.", "These states are calculated without spin–orbit coupling, which would split Pt 5d."], "structure": {"cell": {"a": 19.214, "b": 5.406, "c": 7.053, "beta": 110.3}, "sites": [["La", "4i", 0.0898, 0, 0.4555], ["La", "4i", 0.1672, 0, 0.0151], ["La", "4i", 0.2956, 0, 0.6658], ["La", "4i", 0.4792, 0, 0.1997], ["Pt", "2a", 0, 0, 0], ["Ag", "4i", 0.3317, 0, 0.2677]], "relaxed_in": "r²SCAN", "starting_structure": "a calculated one from the Alexandria database"}, "values": {"filled_shells": {"La 5d": {"electrons_per_atom": 2.3, "centre_eV": -1.26, "lower_mark_eV": -3.8, "upper_mark_eV": -0.2}, "La 4f": {"electrons_per_atom": 0.1, "centre_eV": -1.15, "lower_mark_eV": -4.1, "upper_mark_eV": -0.1}, "Pt 5d": {"electrons_per_atom": 8.9, "centre_eV": -3.52, "lower_mark_eV": -3.7, "upper_mark_eV": -2.9}, "Ag 4d": {"electrons_per_atom": 9.7, "centre_eV": -5.14, "lower_mark_eV": -5.2, "upper_mark_eV": -5.0}}, "states_at_the_fermi_level_per_eV_per_atom": 0.81, "mean_states_per_eV_per_atom_in_ranges_from_the_fermi_level": {"−1.5 to 0 eV": 1.02, "−0.3 to 0 eV": 0.98, "0 to 0.3 eV": 0.92, "0 to 1.5 eV": 1.58}, "shares_at_the_fermi_level_percent": {"La 5d": 74, "La 4f": 9, "Pt 5d": 2, "Ag 4d": 1, "the rest": 14}, "states_at_the_fermi_level_per_eV_per_atom_of_its_element": {"La 5d": 0.82, "La 4f": 0.099, "Pt 5d": 0.17, "Ag 4d": 0.04}}, "ground_state": {"method": "r²SCAN", "program": "our DFT code", "energy_above_hull_meV_per_atom": 35, "magnetic_order": "none"}, "notes_on_the_results": {"notes": ["Within 1.5 eV of the Fermi level the density of states, per eV and atom and averaged over about 0.1 eV, is highest (2.51) at the upper end of that range. Within 1.5 eV of the Fermi level it is lowest (0.80) at +0.05 eV."]}, "run_times": {"this_property": ["Our DFT code, r²SCAN single point with density of states (11 atoms, 294 k-points, 1,690-point k-mesh for the density of states): 67 s on 16 vCPUs (AMD EPYC)."]}}